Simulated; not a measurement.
{"formula": "AgMgGaTe3", "space_group": "Cm", "property": "a calculation that gave no result", "of": {"calculation": "a switching path"}, "method": {"name": "a switching path, for the crystal as relaxed in r²SCAN+rVV10", "program": "The DFT code for the ground state"}, "notes": ["The remaining notes are on the crystal's structure and ground state.", "r²SCAN+rVV10 puts Cu's and Ag's filled d levels too high, so such a compound's gap is typically 0.6 to 1.1 eV too narrow, and can close."], "structure": {"cell": {"a": 14.784, "b": 4.408, "c": 6.409, "beta": 115.9}, "sites": [["Ag", "2a", 0, 0, 0], ["Mg", "2a", 0.328, 0, 0.3292], ["Ga", "2a", 0.6594, 0, 0.6423], ["Te", "2a", 0.1619, 0, 0.8896], ["Te", "2a", 0.4988, 0, 0.2574], ["Te", "2a", 0.8239, 0, 0.5852]], "relaxed_in": "r²SCAN+rVV10", "starting_structure": "a calculated one, made by putting other elements into a structure from the Materials Project or the Crystallography Open Database and relaxing it with the learned potential PET-OMat"}, "ground_state": {"method": "r²SCAN+rVV10", "program": "dft", "energy_above_hull_meV_per_atom": 31, "magnetic_order": "none"}, "notes_on_the_results": {"notes": ["The polarisation would be the change from a reference, a non-polar structure halfway to the reversed crystal, and each one that DFT was given couldn't be relaxed, or changed too far as it relaxed. The search found only far references, which take a large shear, or a shift of over 1.2 Å for some atom or 0.56 Å as a root mean square. A real crystal may well not switch by so long a route. Of three far references that were found, DFT was given only the nearest two."]}, "run_times": {"this_calculation": ["The learned potential PET-OMat, screening of polarisation-switching paths (6 atoms, 3 paths): 17 s on 4 vCPUs (AMD EPYC).", "r²SCAN+rVV10 relaxation, 4 runs (6 atoms): from 16 s (120 k-points, 6 steps) to 48 s (112 k-points, 27 steps) on 16 vCPUs (AMD EPYC), summing to 2.2 min.", "r²SCAN+rVV10 single point, 2 runs (6 atoms): 11 s (240 k-points) and 16 s (560 k-points) on 16 vCPUs (AMD EPYC).", "Together these used 44 vCPU-minutes."]}}